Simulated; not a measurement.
{"formula": "Zr3Pd4Sb4", "space_group": "Pm", "property": "relaxed structure and formation energy", "method": {"name": "r²SCAN", "program": "dft", "known_error": "On compounds other than oxides and halides in our tests, it missed measured formation enthalpies by 0.06 eV per atom and volumes by 1.6% on average. Its competing phases and elements may have used any of our builds. Put on one zero, their energies agreed within 0.13 meV per atom in nine of ten, but about one magnetic run in fifty ended in another state."}, "notes": ["A learned potential took the relaxation's first steps, and DFT finished it. No distortion of lower symmetry was looked for, except any that an order of spins or orbitals brings, so the crystal may be unstable against one.", "The values with spin–orbit coupling rest on a further run, with no atom moved. All the others leave it out.", "The hull is built from a list of measured and predicted phases of these elements, in the same method. Most of those were relaxed by a learned potential and then loosely by DFT, which in a few left the potential's cell as it was.", "In our tests the cohesive energies of 22 transition metals missed by 0.4 eV per atom on average, and a compound carries its elements' errors in proportion.", "The states at the Fermi level are averaged over about 0.1 eV.", "A label such as Zr1 counts that element's sites, in the structure's order.", "The formation energy is relative to ω-Zr (lower in r²SCAN than its usual form), fcc Pd (ferromagnetic in r²SCAN, unlike the real metal; the moments lower that metal by about 10 meV per Pd atom) and rhombohedral Sb."], "structure": {"cell": {"a": 6.907, "b": 4.193, "c": 7.987, "beta": 90.66}, "sites": [["Zr", "1a", 0, 0, 0], ["Zr", "1a", 0.4883, 0, 0.1052], ["Zr", "1b", 0.5602, 0.5, 0.5006], ["Pd", "1a", 0.4128, 0, 0.7389], ["Pd", "1a", 0.8797, 0, 0.3647], ["Pd", "1b", 0.1815, 0.5, 0.2336], ["Pd", "1b", 0.6573, 0.5, 0.864], ["Sb", "1a", 0.2702, 0, 0.4256], ["Sb", "1a", 0.8088, 0, 0.6854], ["Sb", "1b", 0.2616, 0.5, 0.8998], ["Sb", "1b", 0.777, 0.5, 0.1824]], "relaxed_in": "r²SCAN", "before_relaxation": {"source": "a calculated one from the Open Quantum Materials Database", "space_group": "Pm", "cell": {"a": 6.852, "b": 4.235, "c": 8.02, "beta": 91.07}, "sites": [["Zr", "1a", 0, 0, 0], ["Zr", "1a", 0.4878, 0, 0.1008], ["Zr", "1b", 0.5576, 0.5, 0.4952], ["Pd", "1a", 0.407, 0, 0.7346], ["Pd", "1a", 0.8683, 0, 0.3636], ["Pd", "1b", 0.1894, 0.5, 0.2275], ["Pd", "1b", 0.658, 0.5, 0.8594], ["Sb", "1a", 0.2646, 0, 0.4201], ["Sb", "1a", 0.8087, 0, 0.6836], ["Sb", "1b", 0.2574, 0.5, 0.8924], ["Sb", "1b", 0.7777, 0.5, 0.1786]]}}, "values": {"formation_energy_eV_per_atom": -0.757, "energy_above_hull_meV_per_atom": 75, "cohesive_energy_eV_per_atom": 4.73, "band_gap_eV": 0.0, "states_at_fermi_level_per_eV_per_atom": 0.19, "unenhanced_sommerfeld_coefficient_mJ_per_K2_per_mol_of_atoms": 0.46, "density_g_per_cm3": 8.52, "volume_Å3_per_atom": 21.03, "magnetic_order": "none", "formation_energy_with_spin_orbit_eV_per_atom": -0.753, "band_gap_with_spin_orbit_eV": 0.0, "states_at_fermi_level_with_spin_orbit_per_eV_per_atom": 0.19, "dimensions_of_bonding": 3, "is_polar": true, "nearest_neighbours_Å": {"Pd–Sb": 2.61, "Zr–Sb": 2.83}, "neighbours": {"Zr1": "5 Sb (1 at 2.83, 2 at 2.89 and 2 at 2.99 Å), 6 Pd at 3.04 to 3.55 Å and 2 Zr at 3.47 and 3.64 Å", "Zr2": "5 Sb (2 at 2.95, 1 at 2.98 and 2 at 3.08 Å), 6 Pd at 2.97 to 3.39 Å and 2 Zr at 3.47 and 3.64 Å", "Zr3": "5 Sb (3 at 2.96 and 2 at 3.08 Å) and 6 Pd at 2.97 to 3.36 Å", "Pd1": "4 Sb (3 at 2.68 and 1 at 2.77 Å), 2 Pd at 2.86 Å and 3 Zr (1 at 2.97 and 2 at 3.02 Å)", "Pd2": "4 Sb (1 at 2.61, 2 at 2.64 and 1 at 2.74 Å), 4 Zr (1 at 3.04, 2 at 3.24 and 1 at 3.39 Å) and 2 Pd at 3.14 Å", "Pd3 and Pd4": "4 Sb at 2.66 to 2.82 Å, 5 Zr at 2.97 to 3.36 Å and 2 Pd at 2.86 to 3.14 Å", "Sb1": "4 Pd (2 at 2.66, 1 at 2.68 and 1 at 2.74 Å) and 3 Zr (2 at 2.96 and 1 at 2.98 Å)", "Sb2": "4 Pd (1 at 2.61, 2 at 2.75 and 1 at 2.77 Å) and 3 Zr (1 at 2.83 and 2 at 3.08 Å)", "Sb3": "4 Pd (2 at 2.68, 1 at 2.73 and 1 at 2.75 Å) and 4 Zr (2 at 2.89 and 2 at 3.08 Å)", "Sb4": "4 Pd (2 at 2.64, 1 at 2.67 and 1 at 2.82 Å) and 5 Zr (2 at 2.95, 1 at 2.96 and 2 at 2.99 Å)"}, "shortest_distances_of_other_pairs_Å": {"Sb–Sb": 3.82}, "lowest_mixture_of_other_formulas": [{"formula": "Zr3Pd3Sb4", "space_group": "I-43d", "share_of_atoms": 0.818, "formation_energy_eV_per_atom": -0.757, "structure_is_by_analogy": true}, {"formula": "ZrPd3", "space_group": "P6_3/mmc", "share_of_atoms": 0.109, "formation_energy_eV_per_atom": -0.847, "structure_is_from": "the Materials Project"}, {"formula": "PdSb", "space_group": "P6_3/mmc", "share_of_atoms": 0.073, "formation_energy_eV_per_atom": -0.429, "structure_is_from": "the Materials Project"}], "energy_above_that_mixture_meV_per_atom": -13}, "notes_on_the_results": {"notes": ["The crystal lies 75 meV per atom above another structure of this formula, one from OQMD in space group I-42m. That structure has a formation energy of −0.832 eV per atom and 22.9 Å³ per atom, and is listed with 11 atoms in its primitive cell. On its own mesh of k-points, that structure's gap is 0.9 eV in r²SCAN (a full calculation, which looks between those k-points, may find it up to 1 eV narrower, or closed).", "No lower state came from starting with parallel spins.", "It has no gap, as the valence and conduction bands overlap, by at least 0.37 eV.", "With spin–orbit coupling it has no gap, as the valence and conduction bands overlap by at least 0.33 eV. Without it there is none, as they overlap by at least 0.37 eV. The two overlaps come from different k-points, so a change in them needn't all be the coupling's."]}, "run_times": {"relaxation_and_ground_state": ["The learned potential PET-MAD, first guess at the structure, which DFT may not use (11 atoms): 13 s on 4 vCPUs (AMD EPYC).", "r²SCAN single point, 2 runs (11 atoms): 21 s (144 k-points, light settings) and 23 s (48 k-points, spin-polarised) on 4 vCPUs (AMD EPYC).", "r²SCAN single point, 3 runs (11 atoms): from 15 s (144 k-points, spin-polarised, light settings) to 19 s (378 k-points) on 16 vCPUs (AMD EPYC), summing to 53 s.", "r²SCAN relaxation (11 atoms, 168 k-points, 6 steps): 28 s on 16 vCPUs (AMD EPYC).", "r²SCAN single point with band energies, 2 runs (11 atoms, 200 k-points): 14 s (bands at 51 k-points) and 38 s (bands at 288 k-points) on 16 vCPUs (AMD EPYC).", "r²SCAN single point with band energies (11 atoms, 200 k-points, bands at 10 k-points): 36 s on 4 vCPUs (AMD EPYC).", "r²SCAN single point with density of states (11 atoms, 105 k-points, 840-point k-mesh for the density of states): 27 s on 16 vCPUs (AMD EPYC).", "r²SCAN+SOC single point with density of states (11 atoms, 105 k-points, 840-point k-mesh for the density of states): 1.7 min on 16 vCPUs (AMD EPYC).", "r²SCAN+SOC single point with band energies (11 atoms, 105 k-points, bands at 14 k-points): 33 s on 16 vCPUs (AMD EPYC).", "Together these used 85 vCPU-minutes."]}}